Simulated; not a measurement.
{"formula": "CsAgZnSe2", "space_group": "Cmme", "property": "effective masses", "method": {"name": "r²SCAN+rVV10 without spin–orbit coupling or phonons, as the bare bands' conductivity masses, averaged over each edge's carriers at 300 K", "program": "The DFT code and BoltzTraP2 26.3.1", "known_error": "In our tests against HSE06 with spin–orbit coupling, r²SCAN's mean masses were 8% off for the electrons of 12 semiconductors and 13% off for the holes of nine, which were mostly too light."}, "notes": ["A carrier's mass is the harmonic mean over directions.", "The distance to the next band is the least at one k-point, among the states within 0.1 eV of the edge.", "Coordinates of k are in the reciprocal axes of the conventional cell.", "The remaining notes are on the crystal's structure and ground state.", "r²SCAN+rVV10 puts Cu's and Ag's filled d levels too high, so such a compound's gap is typically 0.6 to 1.1 eV too narrow, and can close."], "structure": {"cell": {"a": 6.111, "b": 14.027, "c": 6.602}, "sites": [["Cs", "4g", 0, 0.25, 0.2321], ["Ag", "4c", 0, 0, 0], ["Zn", "4b", 0.25, 0, 0.5], ["Se", "8m", 0, 0.1047, 0.698]], "relaxed_in": "r²SCAN+rVV10", "starting_structure": "a calculated one, made by putting other elements into a structure from the Materials Project or the Crystallography Open Database and relaxing it with the learned potential PET-OMat"}, "values": {"electron_mass_mₑ": 0.29, "electron_masses_by_direction_mₑ": {"along b": 0.26, "along c": 0.31, "along a": 0.33}, "electron_density_of_states_mass_mₑ": 0.29, "effective_density_of_conduction_states_at_300_K_per_cm3": 3.9e+18, "conduction_bottom_at": "Γ", "distance_to_the_next_conduction_band_eV": 0.36, "hole_mass_mₑ": 1.0, "hole_masses_by_direction_mₑ": {"along b": 0.64, "along a": 0.84, "along c": 5.3}, "hole_density_of_states_mass_mₑ": 1.6, "effective_density_of_valence_states_at_300_K_per_cm3": 5e+19, "valence_top_at": "zone-boundary point k = (0, 0, 0.5)", "distance_to_the_next_valence_band_eV": 0.19}, "ground_state": {"method": "r²SCAN+rVV10", "program": "dft", "energy_above_hull_meV_per_atom": 11, "magnetic_order": "none"}, "run_times": {"this_property": ["r²SCAN+rVV10 single point with band energies (10 atoms, 36 k-points, bands at 42 k-points): 20 s on 4 vCPUs (Intel Xeon).", "r²SCAN+rVV10 single point with band energies, 5 runs (10 atoms, 36 k-points): from 8 s (bands at 188 k-points) to 24 s (bands at 320 k-points) on 16 vCPUs, summing to 89 s.", "BoltzTraP2, band interpolation and Boltzmann transport (10 atoms, 4 bands, 614 irreducible k-points): 14 s on 4 vCPUs (AMD EPYC).", "Together these used 26 vCPU-minutes."]}}